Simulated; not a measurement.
{"series": "Atoms on a site of Mo, beside O on a site of Te, in monolayer MoTe₂", "what_changes": "what is put in", "about": "These values are gathered from the members' own records, and the series may have further members that aren't given here. A pair of members is compared in the methods that have both. The methods disagree on it if two put it in opposite orders, each by more than any stated margin, and it's otherwise too close to tell if one is within that margin. Signs are counted likewise. A percentage is null where the mean size is within the margin. Agreement between methods doesn't show that they're right.", "quantities": [{"quantity": "the neutral defect's formation energy, with every element from its own phase, in eV", "methods_and_checks": ["Plane-wave DFT, of single defects or pairs in free-standing monolayers, in cells of 72 to 252 sites at Γ, with no spin–orbit coupling. Each charge's lowest shape and spin was searched for, and charged cells are corrected to a lone defect. HSE06, r²SCAN+rVV10 and rev-vdW-DF2 are relaxed on their own lattices. The screened hybrid, whose exact exchange follows the sheet's screening, is a single point on HSE06's structure. X_Y is X on a site of Y, v a vacancy, ad an adatom and i an interstitial. The levels missed their lab check, by about 15% of the gap against 12 that were measured on substrates, and ordered those no better than chance. HSE06's type of doping was right in 24 of 26 cases. No formation energy was checked against a measurement."], "members": [{"member": "v_Mo–O_Te", "HSE06": 2.49, "r²SCAN+rVV10": 1.72, "rev-vdW-DF2": 1.36}, {"member": "Al_Mo–O_Te", "HSE06": 0.22, "r²SCAN+rVV10": -0.26}, {"member": "Si_Mo–O_Te", "note": "At the charge 0, r²SCAN+rVV10 has another shape or spin than HSE06, and rev-vdW-DF2 starts from that.", "HSE06": 1.11, "r²SCAN+rVV10": 0.6, "rev-vdW-DF2": 0.5}, {"member": "Sc_Mo–O_Te", "HSE06": -2.77, "r²SCAN+rVV10": -3.32, "rev-vdW-DF2": -3.09}, {"member": "Ti_Mo–O_Te", "note": "At the charge 0, r²SCAN+rVV10 has another shape or spin than HSE06, and rev-vdW-DF2 starts from that.", "HSE06": -2.52, "r²SCAN+rVV10": -2.98, "rev-vdW-DF2": -2.88}, {"member": "V_Mo–O_Te", "note": "Its reservoir is a metal that HSE06 suits poorly.", "HSE06": -1.69, "r²SCAN+rVV10": -2.07, "rev-vdW-DF2": -2.06}, {"member": "Cr_Mo–O_Te", "note": "Its reservoir is a metal that HSE06 suits poorly.", "HSE06": -0.54, "r²SCAN+rVV10": -1.19, "rev-vdW-DF2": -1.25}, {"member": "Mn_Mo–O_Te", "note": "Its reservoir is a metal that HSE06 suits poorly.", "HSE06": -0.3, "r²SCAN+rVV10": -1.0, "rev-vdW-DF2": -0.87}, {"member": "Fe_Mo–O_Te", "note": "Its reservoir is a metal that HSE06 suits poorly.", "HSE06": 0.45, "r²SCAN+rVV10": 0.12, "rev-vdW-DF2": -0.22}, {"member": "Co_Mo–O_Te", "note": "Its reservoir is a metal that HSE06 suits poorly.", "HSE06": 0.87, "r²SCAN+rVV10": 0.43, "rev-vdW-DF2": 0.05}, {"member": "Ni_Mo–O_Te", "note": "Its reservoir is a metal that HSE06 suits poorly.", "HSE06": 0.97, "r²SCAN+rVV10": 0.43, "rev-vdW-DF2": 0.32}, {"member": "Cu_Mo–O_Te", "note": "At the charge 0, r²SCAN+rVV10 has another shape or spin than HSE06, and rev-vdW-DF2 starts from that.", "HSE06": 1.83, "r²SCAN+rVV10": 1.26, "rev-vdW-DF2": 1.13}, {"member": "Zn_Mo–O_Te", "HSE06": 1.61, "r²SCAN+rVV10": 1.04, "rev-vdW-DF2": 1.07}, {"member": "Y_Mo–O_Te", "HSE06": -2.88, "r²SCAN+rVV10": -3.49, "rev-vdW-DF2": -3.21}, {"member": "Zr_Mo–O_Te", "note": "At the charge 0, r²SCAN+rVV10 has another shape or spin than HSE06, and rev-vdW-DF2 starts from that.", "HSE06": -3.14, "r²SCAN+rVV10": -3.6, "rev-vdW-DF2": -3.4}, {"member": "Nb_Mo–O_Te", "HSE06": -2.44, "r²SCAN+rVV10": -2.79, "rev-vdW-DF2": -2.69}, {"member": "Ru_Mo–O_Te", "note": "Its reservoir is a metal that HSE06 suits poorly.", "HSE06": -0.34, "r²SCAN+rVV10": -0.49, "rev-vdW-DF2": -0.58}, {"member": "Pd_Mo–O_Te", "note": "Its reservoir is a metal that HSE06 suits poorly.", "HSE06": 0.49, "r²SCAN+rVV10": 0.16, "rev-vdW-DF2": 0.1}, {"member": "Sn_Mo–O_Te", "HSE06": 1.68, "r²SCAN+rVV10": 0.98, "rev-vdW-DF2": 0.89}, {"member": "Sb_Mo–O_Te", "HSE06": 2.05, "r²SCAN+rVV10": 1.34, "rev-vdW-DF2": 1.12}, {"member": "Hf_Mo–O_Te", "HSE06": -2.86, "r²SCAN+rVV10": -3.31, "rev-vdW-DF2": -3.09}, {"member": "Ta_Mo–O_Te", "HSE06": -2.23, "r²SCAN+rVV10": -2.53, "rev-vdW-DF2": -2.46}, {"member": "W_Mo–O_Te", "HSE06": -0.93, "r²SCAN+rVV10": -1.31, "rev-vdW-DF2": -1.49}, {"member": "Re_Mo–O_Te", "note": "Its reservoir is a metal that HSE06 suits poorly.", "HSE06": 0.0, "r²SCAN+rVV10": -0.29, "rev-vdW-DF2": -0.37}, {"member": "Pt_Mo–O_Te", "note": "Its reservoir is a metal that HSE06 suits poorly.", "HSE06": 0.39, "r²SCAN+rVV10": 0.1, "rev-vdW-DF2": 0.09}]}, {"quantity": "the (+1/0) level, in eV above the middle of each method's own gap", "methods_and_checks": ["Plane-wave DFT, of single defects or pairs in free-standing monolayers, in cells of 72 to 252 sites at Γ, with no spin–orbit coupling. Each charge's lowest shape and spin was searched for, and charged cells are corrected to a lone defect. HSE06, r²SCAN+rVV10 and rev-vdW-DF2 are relaxed on their own lattices. The screened hybrid, whose exact exchange follows the sheet's screening, is a single point on HSE06's structure. X_Y is X on a site of Y, v a vacancy, ad an adatom and i an interstitial. The levels missed their lab check, by about 15% of the gap against 12 that were measured on substrates, and ordered those no better than chance. HSE06's type of doping was right in 24 of 26 cases. No formation energy was checked against a measurement."], "members": [{"member": "v_Mo–O_Te", "note": "HSE06's gap is 1.57 eV.", "HSE06": -0.65, "screened hybrid": -0.58, "r²SCAN+rVV10": -0.59, "rev-vdW-DF2": -0.59}, {"member": "Al_Mo–O_Te", "note": "HSE06's gap is 1.57 eV.", "HSE06": -0.73, "screened hybrid": -0.72, "r²SCAN+rVV10": -0.69, "rev-vdW-DF2": -0.67}, {"member": "Si_Mo–O_Te", "note": "HSE06's gap is 1.57 eV. At the charge 0, r²SCAN+rVV10 has another shape or spin than HSE06, and rev-vdW-DF2 starts from that.", "HSE06": -0.69, "screened hybrid": -0.64, "r²SCAN+rVV10": -0.65, "rev-vdW-DF2": -0.59}, {"member": "Sc_Mo–O_Te", "note": "HSE06's gap is 1.57 eV. At the charge +1, r²SCAN+rVV10 has another shape or spin than HSE06, and rev-vdW-DF2 starts from that.", "HSE06": -0.89, "screened hybrid": -0.84, "r²SCAN+rVV10": -0.79, "rev-vdW-DF2": -0.72}, {"member": "Ti_Mo–O_Te", "note": "HSE06's gap is 1.57 eV. At the charge +1, r²SCAN+rVV10 has another shape or spin than HSE06, and rev-vdW-DF2 starts from that. At the charge 0, r²SCAN+rVV10 has another shape or spin than HSE06, and rev-vdW-DF2 starts from that.", "HSE06": -0.82, "screened hybrid": -0.8, "r²SCAN+rVV10": -0.77}, {"member": "V_Mo–O_Te", "note": "HSE06's gap is 1.57 eV. At the charge +1, r²SCAN+rVV10 has another shape or spin than HSE06, and rev-vdW-DF2 starts from that. At the charge +1 the carrier is lower when spread over the cell in r²SCAN+rVV10, where a higher state that holds it is counted.", "HSE06": -0.9, "screened hybrid": -0.87, "r²SCAN+rVV10": -0.85, "rev-vdW-DF2": -0.78}, {"member": "Cr_Mo–O_Te", "note": "No such level was found in or near the gap."}, {"member": "Mn_Mo–O_Te", "note": "HSE06's gap is 1.57 eV.", "HSE06": -0.53, "screened hybrid": -0.47, "r²SCAN+rVV10": -0.49, "rev-vdW-DF2": -0.52}, {"member": "Fe_Mo–O_Te", "note": "HSE06's gap is 1.57 eV.", "HSE06": -0.6, "screened hybrid": -0.56, "r²SCAN+rVV10": -0.57, "rev-vdW-DF2": -0.36}, {"member": "Co_Mo–O_Te", "note": "HSE06's gap is 1.57 eV. At the charge +1, r²SCAN+rVV10 has another shape or spin than HSE06, and rev-vdW-DF2 starts from that.", "HSE06": -0.58, "screened hybrid": -0.43, "r²SCAN+rVV10": -0.52, "rev-vdW-DF2": -0.43}, {"member": "Ni_Mo–O_Te", "note": "HSE06's gap is 1.57 eV.", "HSE06": -0.62, "screened hybrid": -0.55, "r²SCAN+rVV10": -0.56, "rev-vdW-DF2": -0.45}, {"member": "Cu_Mo–O_Te", "note": "HSE06's gap is 1.57 eV. At the charge +1, r²SCAN+rVV10 has another shape or spin than HSE06, and rev-vdW-DF2 starts from that. At the charge 0, r²SCAN+rVV10 has another shape or spin than HSE06, and rev-vdW-DF2 starts from that.", "HSE06": -0.67, "screened hybrid": -0.63, "r²SCAN+rVV10": -0.62, "rev-vdW-DF2": -0.6}, {"member": "Zn_Mo–O_Te", "note": "HSE06's gap is 1.57 eV.", "HSE06": -0.71, "screened hybrid": -0.69, "r²SCAN+rVV10": -0.66, "rev-vdW-DF2": -0.58}, {"member": "Y_Mo–O_Te", "note": "HSE06's gap is 1.57 eV.", "HSE06": -0.89, "screened hybrid": -0.84, "r²SCAN+rVV10": -0.79, "rev-vdW-DF2": -0.72}, {"member": "Zr_Mo–O_Te", "note": "HSE06's gap is 1.57 eV. At the charge 0, r²SCAN+rVV10 has another shape or spin than HSE06, and rev-vdW-DF2 starts from that.", "HSE06": -0.82, "screened hybrid": -0.79, "r²SCAN+rVV10": -0.77, "rev-vdW-DF2": -0.78}, {"member": "Nb_Mo–O_Te", "note": "HSE06's gap is 1.57 eV. At the charge +1 the carrier is lower when spread over the cell in HSE06 and r²SCAN+rVV10, where a higher state that holds it is counted.", "HSE06": -1.02, "screened hybrid": -0.96, "r²SCAN+rVV10": -0.85, "rev-vdW-DF2": -0.78}, {"member": "Ru_Mo–O_Te", "note": "HSE06's gap is 1.57 eV.", "HSE06": -0.42, "screened hybrid": -0.33, "r²SCAN+rVV10": -0.34, "rev-vdW-DF2": -0.38}, {"member": "Pd_Mo–O_Te", "note": "HSE06's gap is 1.57 eV.", "HSE06": -0.55, "screened hybrid": -0.46, "r²SCAN+rVV10": -0.48, "rev-vdW-DF2": -0.38}, {"member": "Sn_Mo–O_Te", "note": "HSE06's gap is 1.57 eV.", "HSE06": -0.61, "screened hybrid": -0.57, "r²SCAN+rVV10": -0.6, "rev-vdW-DF2": -0.64}, {"member": "Sb_Mo–O_Te", "note": "HSE06's gap is 1.57 eV.", "HSE06": -0.66, "screened hybrid": -0.66, "r²SCAN+rVV10": -0.65, "rev-vdW-DF2": -0.61}, {"member": "Hf_Mo–O_Te", "note": "HSE06's gap is 1.57 eV.", "HSE06": -0.81, "screened hybrid": -0.79, "r²SCAN+rVV10": -0.77}, {"member": "Ta_Mo–O_Te", "note": "HSE06's gap is 1.57 eV. At the charge +1 the carrier is lower when spread over the cell in HSE06 and r²SCAN+rVV10, where a higher state that holds it is counted.", "HSE06": -1.02, "screened hybrid": -0.95, "r²SCAN+rVV10": -0.85, "rev-vdW-DF2": -0.78}, {"member": "W_Mo–O_Te", "note": "No such level was found in or near the gap."}, {"member": "Re_Mo–O_Te", "note": "HSE06's gap is 1.57 eV.", "HSE06": -0.15, "screened hybrid": -0.07, "r²SCAN+rVV10": -0.08, "rev-vdW-DF2": 0.01}, {"member": "Pt_Mo–O_Te", "note": "HSE06's gap is 1.57 eV.", "HSE06": -0.54, "screened hybrid": -0.44, "r²SCAN+rVV10": -0.45, "rev-vdW-DF2": -0.35}], "agreement": {"margin": 0.1, "all methods": {"on_each_member's_sign": {"agree": 22, "disagree": 0, "too_close_to_tell": 1}, "on_each_pair's_order": {"agree": 150, "disagree": 0, "too_close_to_tell": 103}}, "screened hybrid against HSE06": {"on_each_member's_sign": {"agree": 22, "disagree": 0, "too_close_to_tell": 1}, "on_each_pair's_order": {"agree": 175, "disagree": 0, "too_close_to_tell": 78}, "mean_difference": 0.0539, "mean_absolute_difference_as_percent_of_the_mean_size": 7.8, "mean_absolute_difference_in_changes_between_members_as_percent_of_their_mean_size": 17.3}, "r²SCAN+rVV10 against HSE06": {"on_each_member's_sign": {"agree": 22, "disagree": 0, "too_close_to_tell": 1}, "on_each_pair's_order": {"agree": 162, "disagree": 0, "too_close_to_tell": 91}, "mean_difference": 0.0648, "mean_absolute_difference_as_percent_of_the_mean_size": 9.4, "mean_absolute_difference_in_changes_between_members_as_percent_of_their_mean_size": 19.2}, "rev-vdW-DF2 against HSE06": {"on_each_member's_sign": {"agree": 20, "disagree": 0, "too_close_to_tell": 1}, "on_each_pair's_order": {"agree": 125, "disagree": 0, "too_close_to_tell": 85}, "mean_difference": 0.121, "mean_absolute_difference_as_percent_of_the_mean_size": 18.3, "mean_absolute_difference_in_changes_between_members_as_percent_of_their_mean_size": 40.4}}}, {"quantity": "the (0/-1) level, in eV above the middle of each method's own gap", "methods_and_checks": ["Plane-wave DFT, of single defects or pairs in free-standing monolayers, in cells of 72 to 252 sites at Γ, with no spin–orbit coupling. Each charge's lowest shape and spin was searched for, and charged cells are corrected to a lone defect. HSE06, r²SCAN+rVV10 and rev-vdW-DF2 are relaxed on their own lattices. The screened hybrid, whose exact exchange follows the sheet's screening, is a single point on HSE06's structure. X_Y is X on a site of Y, v a vacancy, ad an adatom and i an interstitial. The levels missed their lab check, by about 15% of the gap against 12 that were measured on substrates, and ordered those no better than chance. HSE06's type of doping was right in 24 of 26 cases. No formation energy was checked against a measurement."], "members": [{"member": "v_Mo–O_Te", "note": "HSE06's gap is 1.57 eV.", "HSE06": -0.05, "screened hybrid": 0.03, "r²SCAN+rVV10": 0.08, "rev-vdW-DF2": 0.17}, {"member": "Al_Mo–O_Te", "note": "HSE06's gap is 1.57 eV. At the charge -1, r²SCAN+rVV10 has another shape or spin than HSE06, and rev-vdW-DF2 starts from that.", "HSE06": 0.0, "screened hybrid": 0.06, "r²SCAN+rVV10": 0.05, "rev-vdW-DF2": 0.0}, {"member": "Si_Mo–O_Te", "note": "HSE06's gap is 1.57 eV. At the charge 0, r²SCAN+rVV10 has another shape or spin than HSE06, and rev-vdW-DF2 starts from that.", "HSE06": -0.08, "screened hybrid": -0.01, "r²SCAN+rVV10": 0.0, "rev-vdW-DF2": -0.03}, {"member": "Sc_Mo–O_Te", "note": "HSE06's gap is 1.57 eV.", "HSE06": -0.05, "screened hybrid": -0.03, "r²SCAN+rVV10": -0.04, "rev-vdW-DF2": -0.1}, {"member": "Ti_Mo–O_Te", "note": "HSE06's gap is 1.57 eV. At the charge 0, r²SCAN+rVV10 has another shape or spin than HSE06, and rev-vdW-DF2 starts from that.", "HSE06": -0.16, "screened hybrid": -0.14, "r²SCAN+rVV10": -0.14, "rev-vdW-DF2": -0.12}, {"member": "V_Mo–O_Te", "note": "HSE06's gap is 1.57 eV.", "HSE06": -0.1, "screened hybrid": -0.06, "r²SCAN+rVV10": -0.07, "rev-vdW-DF2": -0.12}, {"member": "Cr_Mo–O_Te", "note": "HSE06's gap is 1.57 eV.", "HSE06": 0.13, "screened hybrid": 0.22, "r²SCAN+rVV10": 0.21, "rev-vdW-DF2": 0.3}, {"member": "Mn_Mo–O_Te", "note": "HSE06's gap is 1.57 eV.", "HSE06": 0.06, "rev-vdW-DF2": 0.33}, {"member": "Fe_Mo–O_Te", "note": "HSE06's gap is 1.57 eV.", "HSE06": 0.16, "screened hybrid": 0.23, "r²SCAN+rVV10": 0.22, "rev-vdW-DF2": 0.43}, {"member": "Co_Mo–O_Te", "note": "HSE06's gap is 1.57 eV. At the charge -1, r²SCAN+rVV10 has another shape or spin than HSE06, and rev-vdW-DF2 starts from that.", "HSE06": -0.03, "screened hybrid": 0.11, "r²SCAN+rVV10": 0.26, "rev-vdW-DF2": 0.5}, {"member": "Ni_Mo–O_Te", "note": "HSE06's gap is 1.57 eV.", "HSE06": 0.04, "screened hybrid": 0.15, "r²SCAN+rVV10": 0.16, "rev-vdW-DF2": 0.16}, {"member": "Cu_Mo–O_Te", "note": "HSE06's gap is 1.57 eV. At the charge 0, r²SCAN+rVV10 has another shape or spin than HSE06, and rev-vdW-DF2 starts from that. At the charge -1, r²SCAN+rVV10 has another shape or spin than HSE06, and rev-vdW-DF2 starts from that.", "HSE06": 0.03, "screened hybrid": 0.13, "r²SCAN+rVV10": 0.09, "rev-vdW-DF2": 0.08}, {"member": "Zn_Mo–O_Te", "note": "HSE06's gap is 1.57 eV. At the charge -1, r²SCAN+rVV10 has another shape or spin than HSE06, and rev-vdW-DF2 starts from that.", "HSE06": 0.02, "screened hybrid": 0.08, "r²SCAN+rVV10": 0.05, "rev-vdW-DF2": 0.06}, {"member": "Y_Mo–O_Te", "note": "HSE06's gap is 1.57 eV.", "HSE06": -0.05, "screened hybrid": -0.02, "r²SCAN+rVV10": -0.03, "rev-vdW-DF2": -0.11}, {"member": "Zr_Mo–O_Te", "note": "HSE06's gap is 1.57 eV. At the charge 0, r²SCAN+rVV10 has another shape or spin than HSE06, and rev-vdW-DF2 starts from that.", "HSE06": -0.19, "screened hybrid": -0.17, "r²SCAN+rVV10": -0.16, "rev-vdW-DF2": -0.16}, {"member": "Nb_Mo–O_Te", "note": "HSE06's gap is 1.57 eV.", "HSE06": -0.17, "screened hybrid": -0.16, "r²SCAN+rVV10": -0.14, "rev-vdW-DF2": -0.19}, {"member": "Ru_Mo–O_Te", "note": "HSE06's gap is 1.57 eV.", "HSE06": 0.37, "screened hybrid": 0.48, "r²SCAN+rVV10": 0.47, "rev-vdW-DF2": 0.56}, {"member": "Pd_Mo–O_Te", "note": "HSE06's gap is 1.57 eV.", "HSE06": 0.09, "screened hybrid": 0.18, "r²SCAN+rVV10": 0.22, "rev-vdW-DF2": 0.19}, {"member": "Sn_Mo–O_Te", "note": "HSE06's gap is 1.57 eV.", "HSE06": -0.05, "screened hybrid": 0.04, "r²SCAN+rVV10": 0.04, "rev-vdW-DF2": 0.03}, {"member": "Sb_Mo–O_Te", "note": "HSE06's gap is 1.57 eV.", "HSE06": 0.06, "screened hybrid": 0.11, "r²SCAN+rVV10": 0.08, "rev-vdW-DF2": 0.02}, {"member": "Hf_Mo–O_Te", "note": "HSE06's gap is 1.57 eV.", "HSE06": -0.17, "screened hybrid": -0.15, "r²SCAN+rVV10": -0.15, "rev-vdW-DF2": -0.17}, {"member": "Ta_Mo–O_Te", "note": "HSE06's gap is 1.57 eV.", "HSE06": -0.15, "screened hybrid": -0.12, "r²SCAN+rVV10": -0.11, "rev-vdW-DF2": -0.16}, {"member": "W_Mo–O_Te", "note": "HSE06's gap is 1.57 eV. In HSE06 and the screened hybrid the perfect sheet's own level for trapped electrons is deeper than this one or within 0.2 eV of it, so in this step the defect holds them little better, if at all.", "HSE06": 0.67, "screened hybrid": 0.79, "r²SCAN+rVV10": 0.75}, {"member": "Re_Mo–O_Te", "note": "HSE06's gap is 1.57 eV.", "HSE06": 0.6, "screened hybrid": 0.69, "r²SCAN+rVV10": 0.68, "rev-vdW-DF2": 0.61}, {"member": "Pt_Mo–O_Te", "note": "HSE06's gap is 1.57 eV.", "HSE06": 0.07, "screened hybrid": 0.17, "r²SCAN+rVV10": 0.21, "rev-vdW-DF2": 0.18}]}]}